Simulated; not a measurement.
{"step": "RhCl3* → RhCl2* + Cl*", "covered_by": "NH*, 8 in the cell, or 7.9 a nm²", "face": "Rh(111)", "about": "Part of a network of reactions for the thermal atomic layer deposition of Rh on itself. The slab was cut from the crystal at rev-vdW-DF2's lattice (a = 3.811 Å), and is 6.6 Å thick, with its lowest 50% of atoms held. In rev-vdW-DF2's tests of this slab with Cl, CO and an adatom, a finer k-mesh than the energies' moved an energy of adsorption by up to 0.01 eV (0.6%), a wider cell (where the site was the same) by 0.04 eV (2.1%), and more held layers by 0.06 eV (3.0%), where the percentages are of those energies' mean size. The clean slab has no moment in rev-vdW-DF2, but r²SCAN+rVV10 has a magnetic state that is 3 meV an atom lower, which isn't used.", "method": "Plane-wave PAW DFT in our DFT code. rev-vdW-DF2 made the structures and vibrations, from starts that learned potentials proposed, and r²SCAN+rVV10, optB88-vdW and RPBE are single points on those structures. optB88-vdW is close kin to rev-vdW-DF2, so their agreement shows little. RPBE has no dispersion, so it binds large fragments too weakly, to the slab and to each other. A star marks what is adsorbed. Energies are electronic, with no zero-point energy unless they say so. PET-MAD ran with D3 dispersion. The slab is Rh64, with its lowest 32 atoms held, in a cell of 1.01 nm² by 22.5 Å, with a dipole correction. Its k-mesh is 2×2 shifted for structures and 3×3 shifted for energies, which are extrapolated from a Gaussian smearing of 0.2 eV. Each energy had a search for lower electronic states. rev-vdW-DF2's also tested for a magnet, and the other methods have spin only where it found one. In a bond or a structure the slab's atoms are marked (s) and the layer's (l), and z is from the slab's highest atom under the layer alone. Atoms count as bonded within 1.22 times the sum of their covalent radii plus 0.1 Å, and hollows of different stacking aren't told apart. Wavenumbers are with the slab held still, so by the reduced mass the stretch of a bond to one of its atoms is too low, by up to about half where that atom is much the lighter. The layer is held still too, so the stretch of a heavy atom's bond to one of its light atoms can be several times too low. The layer's copies are spectators, and whatever the equation names is added to them. Every structure has that same count, which stay whole on the slab but are arranged anew, and its energy is taken against the layer alone, as its own search arranged it, which needn't be the lowest way. What is added can squeeze the spectators into the rest of a small cell, which can cost more than on a wide face at this coverage. Only a metal atom that is added, bare or in a complex, may bond to spectators, and not if one of its ligands is their like. Any other bond to one counts as another species, and so as another step. Whether such a layer would form, or last at a process's temperature, isn't tested here. Each reactant and product is at its lowest found, in a cell of its own with the whole layer. But RhCl3* was sought by landing the free molecule, so a lower form may lie behind a barrier. A path may pass through such a form, and the values still count from the given one.", "the_layer_alone_in_rev-vdW-DF2": {"copies_by_their_bonds": {"N to 3 Rh": 8}}, "search": "The learned potential PET-MAD began 18 scans and 40 guesses with the bonds half made, tried tops in 80 further arrangements of the spectators, and refined the lowest. DFT tried 3 of its lowest paths, and a lower one may exist. Moves between sites, of the spectators too, are taken to be faster than the step.", "known_errors": ["Against 15 barriers of small molecules on Ru, Rh, Ir and NiAl, derived from measurements (three are those of functionals that match molecular beams, one of them RPBE), the mean absolute error was 0.41 eV (46% of the mean size) in rev-vdW-DF2, 0.50 (55%) in r²SCAN+rVV10, 0.35 (39%) in optB88-vdW and 0.16 (18%) in RPBE. On average rev-vdW-DF2 put the 7 from the gas 0.56 eV (77%) too low, the 5 splittings on the surface 0.29 eV (31%) too low and the 3 recombinations 0.28 eV (22%) too high. In rev-vdW-DF2, 29 differences between them of over 0.2 eV (0.87 on average) were 58% off, and 86% had the right sign. So rev-vdW-DF2 missed our pass mark (0.2 eV and 25%, with differences under 50% off and 85% right in sign). RPBE met it. Trends between faces are barely tested. No measured case had a halogen, a precursor or a large ligand, or was on Mo or a silicide.", "In all 26 whole reactions that were checked against tabulated enthalpies (of metal halides, carbonyls and RuO₄), all four methods put the way from the gaseous precursor to the film too far uphill, by a mean 1.6 to 1.9 eV a molecule (47% to 57% of the mean size). Their spread doesn't show this error, and how it's shared among the steps is unknown.", "That check is of clean faces. Among spectators only two values were checked, water's binding among O on Ru and CO's barrier to burning among O on Rh (with 0.44 of a layer, against the measured 0.5), and the mean absolute error was 0.18 eV (20% of the mean size) in rev-vdW-DF2, 0.33 (37%) in r²SCAN+rVV10, 0.18 (21%) in optB88-vdW and 0.27 (30%) in RPBE. These are too few for a pass.", "A lower arrangement may exist. A fragment that is no step's reactant has seldom had such a start.", "Of 161 random states and tops on covered faces, a search twice as long from another seed found one lower by over 0.1 eV for 29 (18%), by 1.12 eV at most, and only a higher one for 25. It found one for 1 of the 2 that had none.", "In 14 random cases with no spin in the narrower cells, VASP's r²SCAN+rVV10 gave the saddles' heights over their two ends within 0.008 eV of this program's on average (1.0% of their mean size), and 0.04 eV at worst."], "outcome": "The top is a saddle that was converged on DFT's forces, with a negative curvature along its mode. DFT relaxations from its two sides gave the structures before and after it. Those could stop at 0.05 eV/Å, so either may be a shelf and no true minimum.", "top_above_the_reactants_eV": {"covered": {"rev-vdW-DF2": 0.34, "r²SCAN+rVV10": 0.37, "optB88-vdW": 0.36, "RPBE": 0.42, "range": "0.08 eV, 21% of their mean size (0.03 eV without RPBE)"}, "clean": {"rev-vdW-DF2": 0.36, "r²SCAN+rVV10": 0.28, "optB88-vdW": 0.37, "RPBE": 0.42}}, "top_above_the_free_molecule_eV": {"covered": {"rev-vdW-DF2": -3.46, "r²SCAN+rVV10": -3.67, "optB88-vdW": -3.49, "RPBE": -1.56, "range": "2.11 eV, 69% of their mean size (0.21 eV without RPBE)", "signs": "agree"}, "clean": {"rev-vdW-DF2": -4.56, "r²SCAN+rVV10": -5.04, "optB88-vdW": -4.51, "RPBE": -2.68}}, "rise_of_the_top_from_the_clean_face_eV": {"rev-vdW-DF2": 1.1, "r²SCAN+rVV10": 1.37, "optB88-vdW": 1.02, "RPBE": 1.12, "range": "0.35 eV, 30% of their mean size (0.35 eV without RPBE)", "signs": "agree"}, "entrance": "PET-MAD pressed the molecule through the layer onto the slab and lifted it off in several ways, and DFT relaxed only the highest point of the lowest one or two, with the height of its centre held and springs that keep its bonds from stretching far, which can raise it. A point whose layer then moved by over 0.8 Å is passed over, so the easiest way in may be lower. It lay 4.2 Å from the slab, and at -1.95 eV against the free molecule in rev-vdW-DF2. So no clear barrier over the gas was seen, but the potential may hide one further in.", "rates": {"about": "By transition-state theory, at kT/h over the highest in free energy of the top and the two sides, with no tunnelling, diffusion or count of equivalent paths. Where two fragments meet, a constant is per site, and is to be multiplied by both coverages. The adsorbate's atoms vibrate harmonically on a rigid slab, with imaginary modes and those under 50 cm⁻¹ raised to that, which understates the entropy of what is loosely bound. They leave out the layer's own vibrations and the entropy of its arrangements. The products apart have no energy here, so no rise to them is counted.", "°C": [200, 300, 400], "forward": {"rev-vdW-DF2_zero_point_change_to_the_top_eV": -0.02, "rev-vdW-DF2_prefactor_over_the_top_at_300_°C_per_s": "8.8e+12", "log10_rate_constant_per_s": {"rev-vdW-DF2": [9.5, 10.1, 10.5], "r²SCAN+rVV10": [9.2, 9.8, 10.3], "optB88-vdW": [9.3, 10.0, 10.4], "RPBE": [8.6, 9.4, 10.0], "range": [0.9, 0.7, 0.5], "range_without_RPBE": [0.3, 0.3, 0.2]}}, "from_the_gas": {"about": "Of an ideal gas that is trapped at every collision, and then either leaves or takes this step, on 15 sites a nm². It assumes a free way to where the path begins, which may be a ready hole in the layer, so the real chance may be orders of magnitude lower.", "collisions_per_site_and_s_at_10_Pa": [5600.0, 5100.0, 4700.0], "log10_chance_per_collision_if_the_way_in_is_free": {"rev-vdW-DF2": [0.0, 0.0, 0.0], "r²SCAN+rVV10": [0.0, 0.0, 0.0], "optB88-vdW": [0.0, 0.0, 0.0], "RPBE": [0.0, 0.0, 0.0], "range": [0.0, 0.0, 0.0], "range_without_RPBE": [0.0, 0.0, 0.0]}}}, "in_rev-vdW-DF2": {"apart": {"RhCl3*": "Rh to 2 Rh; Cl to 1 Rh; Rh to a spectator's N"}, "along_the_path": {"before": {"eV_against_the_top_on_the_structures_mesh": -0.26, "parting_Rh1–Cl3_Å": 2.36, "bonded": "Rh to 1 Rh; Cl to 1 Rh; Rh to a spectator's N"}, "top": {"eV_against_the_top_on_the_structures_mesh": 0.0, "parting_Rh1–Cl3_Å": 2.93, "bonded": "Rh to 3 Rh; Cl to 1 Rh; Rh to a spectator's N"}, "after": {"eV_against_the_top_on_the_structures_mesh": -0.14, "parting_Rh1–Cl3_Å": 3.77, "bonded": "Rh to 3 Rh; Cl to 1 Rh; Rh to a spectator's N"}}, "at_the_top": {"bonds_to_the_slab_Å": {"Rh1–Rh(s)": [2.56, 2.88, 2.88], "Cl3–Rh(s)": [2.37]}, "own_bonds_Å": {"Rh1–Cl2": 2.41, "Rh1–Cl4": 2.35}, "bader_charge_e": -0.87, "bader_charges_e": {"Rh1": 0.65, "Cl2": -0.53, "Cl3": -0.45, "Cl4": -0.54}, "work_function_eV": {"the_layer_alone": 2.96, "with_it": 5.38}, "wavenumbers_cm-1": "95i 55 87 96 98 105 129 155 177 224 240 287", "to_the_nearest_spectators_Å": ["Rh1–N(l) 1.93", "Cl4–H(l) 2.36", "Cl4–H(l) 2.37"], "structure_Å": "Rh1 0.00 0.00 2.09; Cl2 0.45 -1.92 3.46; Cl3 0.82 2.81 2.19; Cl4 -1.92 0.48 3.36; Rh(s) -1.40 -1.29 -0.08; Rh(s) -0.12 0.99 -0.27; Rh(s) 1.25 -1.30 -0.15; Rh(s) 1.19 3.29 -0.10; N(l) 1.80 -0.24 1.42; H(l) -3.93 0.19 2.16; H(l) -2.52 2.41 2.12"}}, "notes": ["On the clean face, the saddle's mode hardly changes the reacting Rh–Cl distance, so it's mainly another motion, such as a turn, a slide or an approach to the slab."], "doubts": ["Some of these results are doubtful; see the notes after them."], "notes_on_the_results": {"doubts": ["In rev-vdW-DF2 2 of 5 starts of RhCl3* on the clean face didn't stay as they were. The lowest of those became RhCl2* + Cl*, 0.22 eV below the given state, which may be short-lived.", "On PET-MAD 87 of 112 starts of RhCl3* on the clean face broke up, so it may split as it lands. Its state is only the lowest that stayed whole."]}, "run_times": ["a search for a fragment's layers with the learned potential PET-MAD (104 atoms): 1,187 s on 16 vCPUs (AMD EPYC).", "anneals by molecular dynamics, and relaxations with a learned potential, and not DFT (80 atoms): 91 s on one shared H100.", "relaxations with a learned potential, and not DFT (80 atoms): 1 s on one shared H100.", "rev-vdW-DF2 relaxation of a slab in our DFT code, 5 runs (80 atoms): 41 to 117 s each on 16 vCPUs (AMD EPYC, Intel Xeon).", "rev-vdW-DF2 single point on a slab in our DFT code, with a search for lower electronic states, 3 runs (80 to 84 atoms): 20 to 1,283 s each on 16 vCPUs (AMD EPYC, Intel Xeon).", "a search for a fragment's poses with the learned potential PET-MAD (68 atoms): 788 s on 16 vCPUs (AMD EPYC).", "a search for a step's saddles with the learned potential PET-MAD, 2 runs (68 to 84 atoms): 606 to 982 s each on 16 vCPUs (AMD EPYC).", "a search for a fragment's poses among spectators with the learned potential PET-MAD (84 atoms): 782 s on 16 vCPUs (Intel Xeon).", "rev-vdW-DF2 search for a saddle and its ends in our DFT code, with the learned potential PET-MAD choosing the steps (84 atoms): 1,665 s on 16 vCPUs (Intel Xeon).", "r²SCAN+rVV10 single point on a slab in our DFT code, with a search for lower electronic states, 2 runs (80 to 84 atoms): 98 to 323 s each on 16 vCPUs (AMD EPYC, Intel Xeon).", "optB88-vdW single point on a slab in our DFT code, with a search for lower electronic states, 2 runs (80 to 84 atoms): 46 to 51 s each on 16 vCPUs (AMD EPYC).", "RPBE single point on a slab in our DFT code, with a search for lower electronic states, 2 runs (80 to 84 atoms): 30 to 178 s each on 16 vCPUs (AMD EPYC, Intel Xeon).", "rev-vdW-DF2 force constants of an adsorbate by finite differences in our DFT code (84 atoms): 791 s on 16 vCPUs (Intel Xeon)."]}